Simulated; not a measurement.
{"formula": "Sr4Au9In13", "space_group": "P-6m2", "property": "Bader charges", "method": {"name": "r²SCAN, with Bader's analysis of the density", "program": "our DFT code", "known_error": "In our tests on over 100 crystals, our DFT code's and VASP's mean charges of an element differed by 0.01 e in the median, and by about 0.3 e at most, in perchlorates, where our DFT code's match a calculation with all the electrons."}, "notes": ["Sites are numbered by element in the order of the structure's list, and are given only where an element's atoms differ by 0.05 e or more.", "A Bader charge is not an oxidation state: in a salt it's usually smaller, and in an alloy it also counts how the atoms share the space.", "Our own script averages the atoms' charges, and gives any maximum of the density on a bond between two like atoms of a non-metal or metalloid to those atoms.", "Electrons between the atoms, as in an electride, count as an atom's unless the density has a maximum there.", "The values leave out spin–orbit coupling."], "structure": {"cell": {"a": 12.771, "c": 4.454}, "sites": [["Sr", "1a", 0, 0, 0], ["Sr", "3k", 0.4606, 0.5394, 0.5], ["Au", "3j", 0.2122, 0.7878, 0], ["Au", "3j", 0.5775, 0.4225, 0], ["Au", "3k", 0.8802, 0.1198, 0.5], ["In", "1c", "1/3", "2/3", 0], ["In", "3k", 0.1331, 0.8669, 0.5], ["In", "3k", 0.7493, 0.2507, 0.5], ["In", "6l", 0.3239, 0.0403, 0]], "relaxed_in": "r²SCAN", "starting_structure": "a calculated one from the Materials Project"}, "values": {"mean_charges_e": {"Sr": 1.44, "Au": -1.17, "In": 0.37}, "charges_of_unlike_sites_e": {"Au1": -1.27, "Au2": -1.01, "Au3": -1.24, "In1": 0.04, "In2": 0.35, "In3": 0.48, "In4": 0.37}, "mean_basin_volumes_Å3": {"Sr": 20.4, "Au": 28.6, "In": 22.3}}, "ground_state": {"method": "r²SCAN", "program": "our DFT code", "energy_above_hull_meV_per_atom": 0, "magnetic_order": "none"}, "run_times": {"this_property": ["Our DFT code, r²SCAN single point with Bader charges (26 atoms, 176 k-points): 58 s on 16 vCPUs (AMD EPYC)."]}}